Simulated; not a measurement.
{"property": "hyperfine couplings of a paramagnetic defect, as ESR and ENDOR would see them", "host": "silicon", "formula": "Si", "defect": "Au on a site of Si next to an interstitial Cr", "symbol": "Au_Si–Cr_i", "charge": 0, "spin_S": "3/2", "method": "Every coupling is calculated by DFT, and not measured, in the plane-wave PAW program VASP 6.6.1 (a patched build), with the tensors as in Szász, Hornos, Marsman and Gali (Phys. Rev. B 88, 075202). Each is under its method's name: the screened hybrid HSE06; DD-PBE0, an unscreened hybrid with a share of 1/ε∞ = 0.089 of exact exchange (with ε∞ from HSE06 in our DFT code); the meta-GGA r²SCAN; or the GGA PBEsol. With less exact exchange a trapped carrier tends to spread further. The cell has 216 sites, on r²SCAN's lattice from our DFT code, with the Γ point alone, a cutoff of 400 eV and the PAW files Au, Cr_pv and Si_GW. The starting structure and the spin came from an earlier search over sites, shapes and spins, in r²SCAN and HSE06 in our DFT code. HSE06 relaxed it at that spin, aiming at forces under 0.05 eV/Å. Each method was then made self-consistent at that one structure and spin, from HSE06's orbitals. To show the one k-point's error, which is probably smaller in the hybrids, PBEsol was also run on a 2×2×2 Monkhorst–Pack mesh. The contact term includes VASP's perturbative term for the core's polarisation at Au and Cr, which VASP finds with a GGA's potential in every method. It leaves out the frozen core's polarisation at Si. No quadrupole coupling is given for Au, as the field gradient there depends too much on the PAW file or on spin–orbit coupling. No zero-field splitting is given, since this method can't give one for spins on heavier atoms or on separate anions. The calculation is scalar-relativistic, with no spin–orbit coupling, and so has no g shift and no orbital term. It has no vibrations either. Nuclear spins, moments and abundances are from EasySpin's table, after Stone (IAEA INDC(NDS)-0658 and 0650).", "lab_check": "For transition-metal guests' own nuclei, the method missed its check against 28 measured couplings: HSE06's median error in a coupling's size was 39%, with 8 within 30%. DD-PBE0's was 39%, r²SCAN's 51% and PBEsol's 48%. Even the 16 d³ and d⁵ ions of V to Fe, which have little orbital moment, were all too small in size in HSE06, by 30 to 57%. The 5 d⁷ and d⁸ ions of Co, Ni and Cu, whose orbital term is left out, were all too large, by 15 to 216%. For nuclei other than transition-metal guests' own, the method passed its check against 73 measured couplings of 45 centres: HSE06's median error in a coupling's size was 7%, with 65 within 30%. DD-PBE0's was 7%, r²SCAN's 10% and PBEsol's 19%. HSE06's median error in 16 measured quadrupole couplings' sizes was 8%, and 58 of 71 centres had the point group of their source's model. Signs weren't checked, and many of the measured values were read from abstracts or from others' tables. Another 8 measured centres have no finished calculation.", "known_error": "In tests in HSE06 on a few centres, the largest coupling of the atom with the most spin changed by up to 7% in a cell twice as large (5 centres, in SiC, AlN, Si₃N₄ and HfO₂), by up to 3% with a higher cutoff and finer grids (9 centres), and by under 1% when relaxed further (10). In the first two of those tests, weaker couplings changed by up to 11% and 6%. All of those were at the Γ point. For five more centres in smaller cells of InGaZnO₄, In₂O₃ and ZnO, three of them at a mean-value point, the higher cutoff and finer grids changed none by over 4%. In narrower gaps the spin reaches further, and the errors are larger: for Se⁺ in Si, in PBEsol, 512 sites on a mesh changed the nearest Si's coupling by about 20%, and a weaker one by over a factor of two. Each PAW file was tested on a few small radicals or free ions, against all-electron X2C in PySCF in the same functional, with the coupling's operator by our own code. Each isotope below has VASP's error in a for the worst test with s-like spin, and for the worst with pure p or d spin, whose a comes from polarisation alone, where there was such a test. Those errors are percentages of the all-electron HSE06 value, and a positive one lies on the side away from zero. With p or d spin, much of r²SCAN's and PBEsol's difference from HSE06 in a is this error in the core's treatment, so b and the atoms' spins compare the functionals more fairly. The field gradients weren't tested in that way. Quadrupole couplings of B, Zn, Ga, Ge and In may be somewhat off. Searching 61 defects again, with three times the random moves, found a lower state at 7 of their 183 stable charges (4%).", "definitions": "Couplings are for H = S·A·I, with the state's whole spin S, and include the sign of the isotope's magnetic moment. The isotropic part a is the contact term. The axial part b is half of the dipolar principal value of largest size, so an axial tensor has a + 2b along its axis and a − b across it. At g = 2, 28.0 MHz splits a line by 1 mT. Vzz is the electric field gradient's principal value of largest size, and η is |Vxx − Vyy|/|Vzz|. In the methods other than HSE06, b and Vzz are from the principal values whose axes lie nearest to HSE06's. An atom's spin is the net spin, in electrons, of all the space that is nearer to it than to any other atom, so a vacancy's is shared among its neighbours. The parts by angular momentum are those within its PAW sphere, which misses much of a diffuse orbital and can take in some of a neighbour's. Places are in Å from the defect's middle. They and the axes are in the Cartesian frame of the primitive cell below. A small v is a vacancy.", "notes": ["In HSE06 the opposed spins add to -1.11, with up to -0.22 on one atom. If that is a further unpaired electron, and not just polarisation, one determinant isn't a pure spin state, and these couplings lack the projection on to one, which can change them by a third or more.", "In PBEsol the largest coupling of the atom with the most spin differs between the one k-point and the mesh by 25% of the larger, so the other methods' values may be rough too.", "Spin lies in the d shell of Au and Cr. Except in high-spin d⁵ and octahedral d³, the missing orbital term can change its couplings by up to a factor of three, or even their sign."], "structure_in_HSE06": {"in_words": "One Au lies on a 4-fold site of Si, with 4 Si at 2.32 to 2.50 Å and 1 Cr at 2.61 Å. One Cr lies between the sites, with 9 Si at 2.51 to 2.75 Å and 1 Au at 2.61 Å. Those two atoms are 2.61 Å apart.", "atoms_as_element_x_y_z_spin": ["Au -0.75 -0.75 0.75 -0.22", "Cr 0.75 0.75 -0.75 3.74", "Si -2.09 -2.09 2.09 -0.03", "Si -1.93 0.80 -0.80 -0.16", "Si 0.80 -1.93 -0.80 -0.16", "Si 0.80 0.80 1.93 -0.16", "Si 2.21 -0.68 -2.21 0.07", "Si 2.21 2.21 0.68 0.07", "Si -0.68 2.21 -2.21 0.07", "Si 3.50 0.76 -0.76 0.04", "Si 0.76 3.50 -0.76 0.04", "Si 0.76 0.76 -3.50 0.04"]}, "spin_on_all_atoms_by_element": {"HSE06": {"Au": -0.22, "Cr": 3.73, "Si": -0.51}, "DD-PBE0": {"Au": -0.16, "Cr": 3.29, "Si": -0.12}, "r²SCAN": {"Au": -0.18, "Cr": 3.41, "Si": -0.22}, "PBEsol": {"Au": -0.09, "Cr": 2.65, "Si": 0.44}, "PBEsol on the mesh": {"Au": -0.1, "Cr": 2.82, "Si": 0.28}}, "isotopes": {"¹⁹⁷Au": {"I": "3/2", "γ/2π_MHz/T": 0.741, "Q_barn": 0.547, "natural_abundance_percent": 100.0, "tests_on_radicals": {"with pure d spin": {"all_electron_a_in_HSE06_MHz": -179, "VASP's_error_percent": {"HSE06": -9, "PBEsol": 14}}, "with s-like spin": {"all_electron_a_in_HSE06_MHz": 2786, "VASP's_error_percent": {"HSE06": 5, "r²SCAN": 8, "PBEsol": 12}}, "VASP's_error_in_b_in_HSE06_percent": 25}}, "⁵³Cr": {"I": "3/2", "γ/2π_MHz/T": -2.411, "Q_barn": -0.15, "natural_abundance_percent": 9.501, "tests_on_radicals": {"with pure d spin": {"all_electron_a_in_HSE06_MHz": 62.9, "VASP's_error_percent": {"HSE06": 1, "r²SCAN": 27, "PBEsol": 7}}}}, "²⁹Si": {"I": "1/2", "γ/2π_MHz/T": -8.465, "natural_abundance_percent": 4.6832, "tests_on_radicals": {"with s-like spin": {"all_electron_a_in_HSE06_MHz": -416, "VASP's_error_percent": {"HSE06": 1, "r²SCAN": -5, "PBEsol": 2}}, "with pure p spin": {"all_electron_a_in_HSE06_MHz": -145, "VASP's_error_percent": {"HSE06": 3, "r²SCAN": -15, "PBEsol": 8}}, "VASP's_error_in_b_in_HSE06_percent": -1}}}, "about_the_shells": "No symmetry was imposed on the runs. The approximate point group has those of the crystal's operations that keep the nearby atoms within 0.07 Å (0.2 Å in a flexible network, if its bonds match), and the main spins and their couplings within 15%, in HSE06 or on a mesh if one was run. Spins and tensors are averaged over it, since the supercell and its k-point often have less symmetry than the defect. Where they split like nuclei by more than that, the group found is too low. A shell is the nuclei of one element that lie about as far from the defect's middle and whose principal values match within about 5% of the largest, by symmetry or by chance. Its values are their mean, and its place, neighbours and axis are those of one of them. Only the defect's own atoms, those with the most spin and the most strongly coupled are given, and none that lies nearly as close to the defect's image in the next cell. The values are for one frozen structure, whose spin can be gathered on fewer atoms than ESR finds. A real centre that hops or tunnels between like distortions shows their average, and one on another of the host's sites may differ.", "approximate_point_group": "C3v", "shells": [{"nucleus": "¹⁹⁷Au", "count": 1, "role": "the defect's own", "place_Å": "-0.75 -0.75 0.75", "from_the_nearest_atom_with_the_most_spin_Å": 2.61, "neighbours": "4 Si at 2.32 to 2.50 Å and 1 Cr at 2.61 Å", "spin_on_each_atom": {"HSE06": -0.221, "DD-PBE0": -0.164, "r²SCAN": -0.183, "PBEsol": -0.088, "PBEsol on the mesh": -0.103}, "spin_in_its_sphere_in_HSE06": {"s": 0.006, "p": -0.111, "d": -0.036}, "isotropic_a_MHz": {"HSE06": 20.7, "DD-PBE0": 22.2, "r²SCAN": 26.2, "PBEsol": 25.3, "PBEsol on the mesh": 16.4}, "core's_part_of_a_in_HSE06_MHz": 1.03, "axial_b_MHz": {"HSE06": 3.72, "DD-PBE0": 2.79, "r²SCAN": 2.89, "PBEsol": 1.77, "PBEsol on the mesh": 1.86}, "principal_values_in_HSE06_MHz": [28.2, 17.0, 17.0], "axis_of_b_in_HSE06": "0.58 0.58 -0.58"}, {"nucleus": "⁵³Cr", "count": 1, "role": "the defect's own and the one with the most spin in HSE06", "place_Å": "0.75 0.75 -0.75", "neighbours": "9 Si at 2.51 to 2.75 Å and 1 Au at 2.61 Å", "spin_on_each_atom": {"HSE06": 3.735, "DD-PBE0": 3.288, "r²SCAN": 3.406, "PBEsol": 2.652, "PBEsol on the mesh": 2.817}, "spin_in_its_sphere_in_HSE06": {"s": 0.042, "p": 0.037, "d": 3.49}, "isotropic_a_MHz": {"HSE06": 15.3, "DD-PBE0": 9.94, "r²SCAN": -3.84, "PBEsol": 4.99, "PBEsol on the mesh": 8.53}, "core's_part_of_a_in_HSE06_MHz": 66.8, "axial_b_MHz": {"HSE06": 0.46, "DD-PBE0": 1.17, "r²SCAN": 0.76, "PBEsol": 2.23, "PBEsol on the mesh": 2.02}, "principal_values_in_HSE06_MHz": [16.2, 14.8, 14.8], "axis_of_b_in_HSE06": "0.58 0.58 -0.58", "quadrupole_coupling_eQVzz/h_MHz": {"HSE06": 6.85, "DD-PBE0": 6.89, "r²SCAN": 7.41, "PBEsol": 7.62, "PBEsol on the mesh": 6.65}, "η_in_HSE06": 0.0}, {"nucleus": "²⁹Si", "count": 3, "place_Å": "-1.93 0.80 -0.80", "from_the_nearest_atom_with_the_most_spin_Å": 2.69, "neighbours": "3 Si at 2.35 to 2.36 Å, 1 Au at 2.50 Å and 1 Cr at 2.69 Å", "spin_on_each_atom": {"HSE06": -0.156, "DD-PBE0": -0.101, "r²SCAN": -0.118, "PBEsol": -0.037, "PBEsol on the mesh": -0.047}, "spin_in_its_sphere_in_HSE06": {"s": -0.017, "p": -0.068, "d": 0.002}, "isotropic_a_MHz": {"HSE06": 47.7, "DD-PBE0": 35.5, "r²SCAN": 40.6, "PBEsol": 23.1, "PBEsol on the mesh": 25.9}, "axial_b_MHz": {"HSE06": 7.47, "DD-PBE0": 5.68, "r²SCAN": 6.21, "PBEsol": 3.71, "PBEsol on the mesh": 3.78}, "principal_values_in_HSE06_MHz": [62.7, 41.6, 38.9], "axis_of_b_in_HSE06": "0.73 -0.48 0.48"}, {"nucleus": "²⁹Si", "count": 3, "place_Å": "2.21 -0.68 -2.21", "from_the_nearest_atom_with_the_most_spin_Å": 2.51, "neighbours": "4 Si at 2.32 to 2.42 Å and 1 Cr at 2.51 Å", "spin_on_each_atom": {"HSE06": 0.072, "DD-PBE0": 0.081, "r²SCAN": 0.079, "PBEsol": 0.092, "PBEsol on the mesh": 0.089}, "spin_in_its_sphere_in_HSE06": {"s": -0.003, "p": 0.012, "d": 0.007}, "isotropic_a_MHz": {"HSE06": 9.58, "DD-PBE0": 9.09, "r²SCAN": 9.35, "PBEsol": 6.86, "PBEsol on the mesh": 6.51}, "axial_b_MHz": {"HSE06": 1.39, "DD-PBE0": 1.57, "r²SCAN": 1.57, "PBEsol": 1.62, "PBEsol on the mesh": 1.48}, "principal_values_in_HSE06_MHz": [12.4, 8.48, 7.89], "axis_of_b_in_HSE06": "0.59 -0.56 -0.59"}, {"nucleus": "²⁹Si", "count": 6, "place_Å": "3.47 -4.68 -0.75", "from_the_nearest_atom_with_the_most_spin_Å": 6.07, "neighbours": "4 Si at 2.36 Å", "spin_on_each_atom": {"HSE06": -0.024, "DD-PBE0": -0.02, "r²SCAN": -0.022, "PBEsol": -0.014, "PBEsol on the mesh": -0.015}, "spin_in_its_sphere_in_HSE06": {"s": -0.002, "p": -0.009, "d": -0.001}, "isotropic_a_MHz": {"HSE06": 6.3, "DD-PBE0": 5.03, "r²SCAN": 6.34, "PBEsol": 3.63, "PBEsol on the mesh": 4.73}, "axial_b_MHz": {"HSE06": 1.05, "DD-PBE0": 0.89, "r²SCAN": 0.97, "PBEsol": 0.66, "PBEsol on the mesh": 0.6}, "principal_values_in_HSE06_MHz": [8.41, 5.39, 5.11], "axis_of_b_in_HSE06": "0.60 -0.58 -0.55"}, {"nucleus": "²⁹Si", "count": 3, "place_Å": "3.56 -2.00 -3.56", "from_the_nearest_atom_with_the_most_spin_Å": 4.83, "neighbours": "4 Si at 2.32 to 2.35 Å", "spin_on_each_atom": {"HSE06": 0.0, "DD-PBE0": 0.011, "r²SCAN": 0.008, "PBEsol": 0.024, "PBEsol on the mesh": 0.022}, "spin_in_its_sphere_in_HSE06": {"s": 0.002, "p": -0.005, "d": 0.001}, "isotropic_a_MHz": {"HSE06": -6.51, "DD-PBE0": -9.36, "r²SCAN": -9.66, "PBEsol": -12.0, "PBEsol on the mesh": -10.5}, "axial_b_MHz": {"HSE06": 0.15, "DD-PBE0": -0.33, "r²SCAN": -0.2, "PBEsol": -0.81, "PBEsol on the mesh": -0.72}, "principal_values_in_HSE06_MHz": [-6.69, -6.62, -6.22], "axis_of_b_in_HSE06": "0.64 -0.43 -0.64"}, {"nucleus": "²⁹Si", "count": 3, "place_Å": "3.50 0.76 -0.76", "from_the_nearest_atom_with_the_most_spin_Å": 2.75, "neighbours": "4 Si at 2.36 to 2.42 Å and 1 Cr at 2.75 Å", "spin_on_each_atom": {"HSE06": 0.035, "DD-PBE0": 0.045, "r²SCAN": 0.043, "PBEsol": 0.052, "PBEsol on the mesh": 0.049}, "spin_in_its_sphere_in_HSE06": {"s": -0.001, "p": 0.002, "d": 0.003}, "isotropic_a_MHz": {"HSE06": 3.2, "DD-PBE0": 2.44, "r²SCAN": 2.75, "PBEsol": 1.48, "PBEsol on the mesh": 1.21}, "axial_b_MHz": {"HSE06": -1.89, "DD-PBE0": -2.11, "r²SCAN": -2.22, "PBEsol": -2.19, "PBEsol on the mesh": -2.08}, "principal_values_in_HSE06_MHz": [5.7, 4.48, -0.57], "axis_of_b_in_HSE06": "0.00 0.71 0.71"}, {"nucleus": "²⁹Si", "count": 3, "place_Å": "-0.64 -3.38 3.38", "from_the_nearest_atom_with_the_most_spin_Å": 6.0, "neighbours": "4 Si at 2.32 to 2.36 Å", "spin_on_each_atom": {"HSE06": -0.016, "DD-PBE0": -0.014, "r²SCAN": -0.016, "PBEsol": -0.009, "PBEsol on the mesh": -0.01}, "spin_in_its_sphere_in_HSE06": {"s": -0.001, "p": -0.006, "d": -0.001}, "isotropic_a_MHz": {"HSE06": 3.75, "DD-PBE0": 2.65, "r²SCAN": 3.79, "PBEsol": 1.13, "PBEsol on the mesh": 2.17}, "axial_b_MHz": {"HSE06": 0.73, "DD-PBE0": 0.64, "r²SCAN": 0.73, "PBEsol": 0.5, "PBEsol on the mesh": 0.47}, "principal_values_in_HSE06_MHz": [5.22, 3.15, 2.89], "axis_of_b_in_HSE06": "0.68 -0.52 0.52"}], "agreement_between_methods": {"about": "Each is against HSE06. The overlap is 1 − Σ|s − s′|/Σ(|s| + |s′|) over all atoms, and is 1 where their spins are the same. The counts and the mean are over the shells above that have a principal value of 5 MHz or more in HSE06, and the mean is of the changes' sizes, in the principal value whose axis lies nearest to that of HSE06's largest.", "DD-PBE0": {"overlap_of_the_atoms'_spins": 0.91, "shells_with_the_same_sign_of_a": "8 of 8", "same_strongest_shell": true, "mean_change_in_the_largest_principal_value_percent": 18}, "r²SCAN": {"overlap_of_the_atoms'_spins": 0.94, "shells_with_the_same_sign_of_a": "7 of 8", "same_strongest_shell": true, "mean_change_in_the_largest_principal_value_percent": 24}, "PBEsol": {"overlap_of_the_atoms'_spins": 0.77, "shells_with_the_same_sign_of_a": "8 of 8", "same_strongest_shell": true, "mean_change_in_the_largest_principal_value_percent": 38}}, "host_crystal": {"space_group": "Fd-3m", "primitive_cell_Å": ["0.0000 2.7221 -2.7221", "-2.7221 -2.7221 0.0000", "0.0000 2.7221 2.7221"], "supercell_matrix": [[-3, -6, -3], [-3, 0, 3], [-3, 0, -3]], "nearest_image_Å": 16.3}, "run_times": ["a rough start in PBEsol or PBEsol+U, an HSE06 relaxation, and the couplings in HSE06 and then in the three other methods, and in PBEsol on a mesh, in VASP (217 atoms): 7,623 s on 32 vCPUs (AMD EPYC)."]}